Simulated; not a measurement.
{"formula": "Cs2MoBr2Cl4", "space_group": "I4/mmm", "property": "relaxed structure and formation energy", "method": {"name": "r²SCAN+U+rVV10 (U = 2.7 eV on Mo)", "program": "dft", "known_error": "On oxides and halides with a U in our tests, it missed measured formation enthalpies by 0.03 eV per atom and volumes by 2% on average. Its competing phases and elements may have used any of our builds. Put on one zero, their energies agreed within 0.13 meV per atom in nine of ten, but about one magnetic run in fifty ended in another state."}, "notes": ["A learned potential took the relaxation's first steps, and DFT finished it. No distortion of lower symmetry was looked for, except any that an order of spins or orbitals brings, so the crystal may be unstable against one.", "The hull is built from a list of measured and predicted phases of these elements, in the same method. Most of those were relaxed by a learned potential and then loosely by DFT, which in a few left the potential's cell as it was.", "The energies of the metals with a U, and of O₂, F₂ and Cl₂, each have a shift that is fitted to measured formation enthalpies.", "The formation energy is relative to bcc Cs, Mo's fitted energy, solid Br₂ and Cl₂'s fitted energy.", "Our list of phases has no other structure of this formula, so none was compared.", "Its gap is called direct or indirect in the zone of the magnetic cell, which is twice as large as the crystal's primitive cell and folds its bands.", "r²SCAN+U+rVV10 can choose the wrong magnetic order, or give one to a crystal that really has none."], "caution": "Some of these results are doubtful; see the notes after them.", "structure": {"cell": {"a": 7.325, "c": 10.456}, "sites": [["Cs", "4d", 0, 0.5, 0.25], ["Mo", "2a", 0, 0, 0], ["Br", "4e", 0, 0, 0.248], ["Cl", "8h", 0.2304, 0.2304, 0]], "relaxed_in": "r²SCAN+U+rVV10 (U = 2.7 eV on Mo)", "before_relaxation": {"source": "a calculated one, made by putting other elements into a structure from the Materials Project or the Crystallography Open Database and relaxing it with the learned potential PET-OMat", "space_group": "I4/mmm", "cell": {"a": 7.71, "c": 10.581}, "sites": [["Cs", "4d", 0, 0.5, 0.25], ["Mo", "2a", 0, 0, 0], ["Br", "4e", 0, 0, 0.2428], ["Cl", "8h", 0.2197, 0.2197, 0]]}}, "values": {"formation_energy_eV_per_atom": -1.632, "energy_above_hull_meV_per_atom": 0, "band_gap_eV": 1.18, "gap_is_direct": true, "least_direct_gap_eV": 1.18, "density_g_per_cm3": 3.93, "volume_Å3_per_atom": 31.17, "magnetic_order": "antiferromagnetic", "kind_of_order_is_decided_in_this_method": true, "net_moment_μB_per_formula_unit": 0.0, "dimensions_of_bonding": 3, "is_polar": false, "nearest_neighbours_Å": {"Mo–Cl": 2.39, "Mo–Br": 2.59, "Cs–Br": 3.66}, "neighbours": {"Cs": "4 Br at 3.66 Å and 8 Cl at 3.69 Å [CsBr₄Cl₈ cuboctahedron]", "Mo": "4 Cl at 2.39 Å and 2 Br at 2.59 Å [MoCl₄Br₂ octahedron]", "Br": "1 Mo at 2.59 Å and 4 Cs at 3.66 Å", "Cl": "1 Mo at 2.39 Å and 4 Cs at 3.69 Å"}, "lowest_mixture_of_other_formulas": [{"formula": "Cs2MoCl6", "space_group": "Fm-3m", "share_of_atoms": 0.667, "formation_energy_eV_per_atom": -1.755, "structure_is_from": "the Materials Project"}, {"formula": "Cs3Mo2Br9", "space_group": "P6_3/mmc", "share_of_atoms": 0.259, "formation_energy_eV_per_atom": -1.465, "structure_is_from": "the Materials Project"}, {"formula": "CsBr3", "space_group": "Pnma", "share_of_atoms": 0.074, "formation_energy_eV_per_atom": -1.102, "structure_is_from": "the Materials Project"}], "energy_above_that_mixture_meV_per_atom": 0}, "notes_on_the_results": {"notes": ["Occupations of the d shells' natural orbitals, out of 1 for each spin, with U = 2.7 eV on Mo: Mo, majority 0.99 × 2, 0.46, 0.44, 0.28 and minority 0.39 × 2, 0.19, 0.15 × 2.", "The electrons with a U may settle in several states, and this is the lowest that a search found in this cell.", "The gap in r²SCAN+U+rVV10 may be too narrow, but a U on Mo or W can also open a gap in a crystal that is really a metal."]}, "run_times": {"relaxation_and_ground_state": ["r²SCAN+U+rVV10 single point, 11 runs (spin-polarised): from 15 s (9 atoms, 45 k-points) to 59 s (9 atoms, 144 k-points) on 4 vCPUs (Intel Xeon), summing to 6.2 min.", "r²SCAN+U+rVV10 single point, 2 runs (18 atoms, spin-polarised): 10 s (16 k-points, light settings) and 16 s (72 k-points) on 16 vCPUs (AMD EPYC).", "r²SCAN+U+rVV10 search for the lowest filling of the orbitals, 2 runs (spin-polarised, light settings): 5.0 min (18 atoms, 4 k-points) and 5.2 min (9 atoms, 2×2×2 k-mesh) on 4 vCPUs (Intel Xeon).", "r²SCAN+U+rVV10 relaxation (9 atoms, 45 k-points, spin-polarised, 7 steps): 15 s on 16 vCPUs (AMD EPYC).", "r²SCAN+U+rVV10 single point (9 atoms, 3×3×3 k-mesh, light settings): 15 s on 4 vCPUs (Intel Xeon).", "r²SCAN+U+rVV10 single point with band energies, 2 runs (18 atoms, 72 k-points, spin-polarised): 9 s (bands at 11 k-points) and 13 s (bands at 29 k-points) on 16 vCPUs (AMD EPYC).", "Together these used 83 vCPU-minutes."]}}